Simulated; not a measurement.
{"formula": "SrPt2Si", "space_group": "P6_222", "property": "optical response and colour of a metal", "method": {"name": "r²SCAN", "program": "dft", "known_error": "In our tests on 21 metals, its reflectance near 633 nm missed the measured one by 4 percentage points in the median, but by 19 to 28 in copper, TiN and AuAl₂, and in an earlier test by 38 in VN."}, "notes": ["The spectrum is that of independent particles, without local fields or spin–orbit coupling. The free electrons' damping isn't calculated, but taken as 0.1 eV. The transitions between bands are smeared by 0.1 eV, and their lifetimes, which would smooth peaks and dips, are left out.", "A reflectance is a flat surface's at normal incidence, and the colour is that of its mirror reflection in daylight. They and ε are means over polarisations. The film is free-standing and has that mean ε, and the sunlight is AM1.5G. The sphere is far smaller than the wavelength, and a value for a range is a mean over photon energy. The dip is the lowest clear local minimum from 390 to 750 nm, and its place is only rough.", "The lowest plasmon is taken as the first energy at which ε₁ rises through zero with an ε₂ under 2, or under 5 if that zero is sharp. The strongest peak of energy loss can lie far higher. Over 8 eV ε₁ often grazes zero, so the plasmon can be many eV wide, and another zero could have counted. Its energy hasn't been tested against measurement."], "structure": {"cell": {"a": 6.158, "c": 7.405}, "sites": [["Sr", "3c", 0.5, 0, 0], ["Pt", "6i", 0.1308, 0.2616, 0], ["Si", "3d", 0.5, 0, 0.5]], "relaxed_in": "r²SCAN", "starting_structure": "a calculated one, made by putting other elements into a structure from the Materials Project or the Crystallography Open Database and relaxing it with the learned potential PET-OMat"}, "values": {"unscreened_plasma_energy_of_free_electrons_eV": 2.89, "polarisation_of_plasmon_and_onset": "none, as they are those of the mean ε", "lowest_plasmon_eV": 13.34, "interband_onset_eV": null, "reflectance_percent": {"450 nm": 44, "550 nm": 40, "633 nm": 38, "650 nm": 39}, "permittivity_at_633_nm": {"ε1": 2.9, "ε2": 10}, "dip_in_reflectance": {"wavelength_nm": 620, "reflectance_percent": 38}, "interband_ε2": {"0.5 eV": 34, "0.75 eV": 28, "1 eV": 25, "1.25 eV": 23, "1.5 eV": 19, "2 eV": 10, "3 eV": 13, "5 eV": 6.0}, "colour_CIELAB": {"L*": 70, "a*": -2, "b*": -4, "C*": 5}, "sunlight_absorbed_by_an_opaque_piece_percent": 49, "daylight_through_a_10_nm_film_percent": 35, "width_of_hyperbolic_range_eV": 0.0, "absorption_of_a_small_sphere_in_water_um2_per_um3": {"400 to 700 nm": 17, "700 to 1350 nm": 7.5}, "mean_interband_ε2_from_800_to_2500_nm": 25}, "ground_state": {"method": "r²SCAN", "program": "dft", "energy_above_hull_meV_per_atom": 0, "magnetic_order": "none"}, "notes_on_the_results": {"notes": ["The mean ε₁ first rises through zero at 1.10 eV, but with an ε₂ of 22 that is too damped to count as a plasmon. The lowest zero that is sharp, or has little loss, is the plasmon at 13.34 eV.", "Up to 8 eV, the mean ε₂ of the transitions between bands has a local peak of 15 at 2.5 eV. It is already over 1 at 0.3 eV, the lowest energy that is looked at, so no onset is given. A clear window, in which it stays under 1 just above the plasmon, is looked for only where the plasmon lies under 5 eV.", "At 633 nm, depending on the polarisation, it reflects 38% across c and 40% along c, a contrast of 2 points.", "Between 0.5 and 5 eV, a small sphere of it in water absorbs with its most prominent peak at 1.81 eV, where its cross-section for each volume is 17 μm² per μm³ and ε is −1.1 + 11i for the polarisation that absorbs most. By 5 eV that cross-section has risen further, to 62. The sphere's plasmon needs ε₁ near −3.5 and a small ε₂.", "From 4.63 eV to 5.66 eV, ε₁ is negative for one polarisation and positive for another, and that is the widest of several such stretches. But to count as hyperbolic it has to be larger in size than ε₂ in both, and no such range is 0.05 eV wide. Within that stretch it comes nearest at 4.99 eV, where ε is 1.2 + 5.9i across c and −1.3 + 6.4i along c."]}, "run_times": {"this_property": ["r²SCAN single point with independent-particle optics (12 atoms, 294 k-points, 191 bands, k·p interpolation between the k-points): 2.2 min on 4 vCPUs (AMD EPYC)."]}}